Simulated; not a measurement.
{"formula": "MnNi2", "space_group": "I4_1/amd", "property": "magnetocrystalline anisotropy and orbital moments", "method": {"name": "r²SCAN with spin–orbit coupling, in the projected form, by second variation, summed by tetrahedra, without the spins' canting", "program": "dft", "known_error": "On 20 ferromagnetic metals in our tests, given their measured structures and orders, it had the measured easy direction for 16 and the anisotropy constant within a factor of two for 10, but another order can reverse its sign. r²SCAN has no unique form for spins that can tilt. On 60 random magnets with small cells, in the DFT code but with smearing, older PAW data and coarser k-meshes, the spin–orbit part in its multicollinear form, which we trust less, differed from the projected form's by a median of 21%, and had the other sign for 6."}, "notes": ["The anisotropy is for 0 K, and includes the dipolar energy. We haven't tested the orbital moments against measurements.", "An element's sites are numbered as they come in the structure.", "The remaining notes are on the crystal's structure and ground state.", "r²SCAN can give a metal moments that are too large, or that the real one lacks, and can choose the wrong order.", "r²SCAN's large moments on Mn made several metals' volumes over 5% too large in our tests."], "caution": "The crystal's structure or ground state is in some doubt; see the notes after the results.", "structure": {"origin_choice": 2, "cell": {"a": 3.547, "c": 21.95}, "sites": [["Mn", "8e", 0, 0.25, 0.2954], ["Ni", "8e", 0, 0.25, 0.125], ["Ni", "8e", 0, 0.25, 0.793]], "relaxed_in": "r²SCAN", "starting_structure": "a calculated one from the Alexandria database"}, "values": {"anisotropy_constant_MJ_per_m3": -0.086, "anisotropy_energy_meV_per_magnetic_atom": -0.0062, "easy_plane_at_right_angles_to": "c", "direction_is_clear_of_the_k_point_error": true, "field_that_turns_it_out_of_the_plane_T": 0.13, "spin_magnetisation_T": 1.66, "orbital_moments_μB": {"spins along c": {"Mn": 0.013, "Ni1": 0.034, "Ni2": 0.036}, "spins along a": {"Mn": 0.013, "Ni1": 0.035, "Ni2": 0.038}}}, "ground_state": {"method": "r²SCAN", "program": "dft", "energy_above_hull_meV_per_atom": 40, "magnetic_order": "ferromagnetic", "kind_of_order_is_decided_in_this_method": false}, "notes_on_the_results": {"notes": ["Spin–orbit coupling is added to the collinear state by second variation. In r²SCAN the spin moments within atomic spheres are Mn 3.57, Ni1 0.72, Ni2 0.73 μB. The magnetic atoms are taken to be those of Mn, Ni1 and Ni2.", "The spins lie in the plane at right angles to c. Along c they cost 0.0062 meV per magnetic atom more, so K = −0.086 MJ/m³, to within about 0.014 from the k-points and how they are summed.", "In meV per magnetic atom, the energy along a less that along c is made of −0.0069 from spin–orbit coupling in second variation with smearing, −0.0020 from removing the smearing and +0.0028 from the dipolar fields between the atoms (without a sample's shape). Half the change in each element's spin–orbit energy is Mn +0.0099, Ni −0.0158. That splits what two elements cause together equally between them, and would add up to the first part if second order were exact.", "Orbital moments are means over a site's atoms, projected on orthogonalised (Löwdin) atomic orbitals, in second variation, and positive where parallel to the atom's spin.", "As a magnet it has no easy axis, and so no magnetic hardness.", "The dipolar part is summed over the spin density of the run without spin–orbit coupling. It leaves out each atom's field on itself, taking an atom to be all the points that lie nearest to it. With touching spheres as the atoms, it would be +0.0030 meV per magnetic atom, in place of +0.0028.", "In its projected form, r²SCAN sees the spin density only along the direction that is being tested, so a tilt of the spins away from that direction has no exchange field. Symmetry lets the spins cant when they lie along some of these directions. The projected form leaves out the energy of that canting, which can exceed the whole anisotropy, and reverse its sign.", "The finest k-mesh has 2,304 points. The directions' energies are summed on it by tetrahedra, which have no smearing but converge more slowly with the k-mesh. The density, the spin and orbital moments and the elements' shares have a Gaussian smearing of 0.1 eV. The PAW data and the cutoff, of 528 eV, are the defaults of the DFT code.", "The remaining notes are on the crystal's structure and ground state.", "The magnetic order is undecided, since the lowest states are too close to rank with confidence."]}, "run_times": {"this_property": ["r²SCAN single point (12 atoms, 288 k-points, spin-polarised): 20 s on 4 vCPUs (Intel Xeon).", "NumPy and SciPy, dipolar sum over the spin density: 5 s on 4 vCPUs (Intel Xeon).", "r²SCAN single point with force-theorem magnetic anisotropy, continued from the converged state (12 atoms, 288 k-points, 2,304-point k-mesh for the non-self-consistent bands, spin-polarised): 3.6 min on 4 vCPUs (Intel Xeon).", "Together these used 16 vCPU-minutes."]}}